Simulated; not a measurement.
{"formula": "Mg3IrAl3Si2", "space_group": "P-62m", "property": "relaxed structure and formation energy", "method": {"name": "r²SCAN", "program": "dft", "known_error": "On alloys and other crystals with few anions or none in our tests, it missed measured formation enthalpies by 0.05 eV per atom and volumes by 1.5% on average. Its competing phases and elements may have used any of our builds. Put on one zero, their energies agreed within 0.13 meV per atom in nine of ten, but about one magnetic run in fifty ended in another state."}, "notes": ["A learned potential took the relaxation's first steps, and DFT finished it. No distortion of lower symmetry was looked for, except any that an order of spins or orbitals brings, so the crystal may be unstable against one.", "The values with spin–orbit coupling rest on a further run, with no atom moved. All the others leave it out.", "The hull is built from a list of measured and predicted phases of these elements, in the same method. Most of those were relaxed by a learned potential and then loosely by DFT, which in a few left the potential's cell as it was.", "In our tests the cohesive energies of 22 transition metals missed by 0.4 eV per atom on average, and a compound carries its elements' errors in proportion.", "The states at the Fermi level are averaged over about 0.1 eV.", "The formation energy is relative to hcp Mg, fcc Ir, fcc Al and diamond Si.", "Our list of phases has no other structure of this formula, so none was compared."], "structure": {"cell": {"a": 6.674, "c": 3.971}, "sites": [["Mg", "3f", 0.4048, 0, 0], ["Ir", "1a", 0, 0, 0], ["Al", "3g", 0.7559, 0, 0.5], ["Si", "2d", "1/3", "2/3", 0.5]], "relaxed_in": "r²SCAN", "before_relaxation": {"source": "a calculated one from the Alexandria database", "space_group": "P-62m", "cell": {"a": 6.729, "c": 3.975}, "sites": [["Mg", "3f", 0.4037, 0, 0], ["Ir", "1a", 0, 0, 0], ["Al", "3g", 0.7554, 0, 0.5], ["Si", "2d", "1/3", "2/3", 0.5]]}}, "values": {"formation_energy_eV_per_atom": -0.372, "energy_above_hull_meV_per_atom": 60, "cohesive_energy_eV_per_atom": 3.97, "band_gap_eV": 0.0, "states_at_fermi_level_per_eV_per_atom": 0.43, "unenhanced_sommerfeld_coefficient_mJ_per_K2_per_mol_of_atoms": 1.0, "density_g_per_cm3": 4.36, "volume_Å3_per_atom": 17.02, "magnetic_order": "none", "formation_energy_with_spin_orbit_eV_per_atom": -0.366, "band_gap_with_spin_orbit_eV": 0.0, "states_at_fermi_level_with_spin_orbit_per_eV_per_atom": 0.4, "dimensions_of_bonding": 3, "is_polar": false, "nearest_neighbours_Å": {"Al–Si": 2.57, "Ir–Al": 2.57, "Mg–Ir": 2.7}, "neighbours": {"Mg": "1 Ir at 2.70 Å, 4 Si at 2.84 Å and 6 Al (2 at 3.07 and 4 at 3.08 Å)", "Ir": "6 Al at 2.57 Å and 3 Mg at 2.70 Å", "Al": "2 Ir at 2.57 Å, 2 Si at 2.57 Å, 2 Al at 2.82 Å and 6 Mg (2 at 3.07 and 4 at 3.08 Å)", "Si": "3 Al at 2.57 Å and 6 Mg at 2.84 Å"}, "shortest_distances_of_other_pairs_Å": {"Mg–Mg": 3.51, "Si–Si": 3.85, "Ir–Ir": 3.97}, "lowest_mixture_of_other_formulas": [{"formula": "Mg2Si", "space_group": "Fm-3m", "share_of_atoms": 0.5, "formation_energy_eV_per_atom": -0.204, "structure_is_from": "the Materials Project"}, {"formula": "IrAl3", "space_group": "P6_3/mmc", "share_of_atoms": 0.444, "formation_energy_eV_per_atom": -0.742, "structure_is_from": "the Materials Project"}, {"formula": "Si", "share_of_atoms": 0.056}], "energy_above_that_mixture_meV_per_atom": 60}, "notes_on_the_results": {"notes": ["No lower state came from starting with parallel or opposed spins."]}, "run_times": {"relaxation_and_ground_state": ["The learned potential PET-MAD, first guess at the structure, which DFT may not use (9 atoms): 14 s on 4 vCPUs (AMD EPYC).", "r²SCAN single point, 11 runs: from 8 s (9 atoms, 360 k-points, light settings) to 34 s (18 atoms, 135 k-points, spin-polarised, light settings) on 4 vCPUs (AMD EPYC), summing to 2.8 min.", "r²SCAN single point, 2 runs (18 atoms, spin-polarised, light settings): 14 s (162 k-points) and 19 s (180 k-points) on 16 vCPUs (AMD EPYC).", "r²SCAN relaxation (9 atoms, 360 k-points, 4 steps): 15 s on 4 vCPUs (AMD EPYC).", "r²SCAN relaxation (9 atoms, 832 k-points, 5 steps): 11 s on 16 vCPUs (AMD EPYC).", "r²SCAN single point with band energies (9 atoms, 360 k-points, bands at 144 k-points): 7 s on 16 vCPUs (AMD EPYC).", "r²SCAN single point with density of states (9 atoms, 200 k-points, 1,600-point k-mesh for the density of states): 13 s on 4 vCPUs (AMD EPYC).", "r²SCAN+SOC single point with density of states (9 atoms, 200 k-points, 1,600-point k-mesh for the density of states): 13 s on 16 vCPUs (AMD EPYC).", "Together these used 31 vCPU-minutes."]}}